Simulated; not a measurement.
{"formula": "TiVMo2", "space_group": "F-43m", "property": "optical response and colour of a metal", "method": {"name": "r²SCAN", "program": "dft", "known_error": "In our tests on 21 metals, its reflectance near 633 nm missed the measured one by 4 percentage points in the median, but by 19 to 28 in copper, TiN and AuAl₂, and in an earlier test by 38 in VN."}, "notes": ["The spectrum is that of independent particles, without local fields or spin–orbit coupling. The free electrons' damping isn't calculated, but taken as 0.1 eV. The transitions between bands are smeared by 0.1 eV, and their lifetimes, which would smooth peaks and dips, are left out.", "A reflectance is a flat surface's at normal incidence, and the colour is that of its mirror reflection in daylight. They and ε are means over polarisations. The film is free-standing and has that mean ε, and the sunlight is AM1.5G. The sphere is far smaller than the wavelength, and a value for a range is a mean over photon energy. The dip is the lowest clear local minimum from 390 to 750 nm, and its place is only rough.", "These are the figures of the magnetic order that is given, and can change much with that order. The plasma energy and colour can be far off if the moments are false. Its magnetic order, with its orbitals, has less symmetry than the structure, and so adds to any difference between polarisations. Domains, or warmth, would average that part out.", "The lowest plasmon is taken as the first energy at which ε₁ rises through zero with an ε₂ under 2, or under 5 if that zero is sharp. The strongest peak of energy loss can lie far higher. Over 8 eV ε₁ often grazes zero, so the plasmon can be many eV wide, and another zero could have counted. Its energy hasn't been tested against measurement.", "The remaining notes are on the crystal's structure and ground state.", "r²SCAN can give a metal moments that are too large, or that the real one lacks, and can choose the wrong order."], "caution": "The crystal's structure or ground state is in some doubt; see the notes after the results.", "values": {"unscreened_plasma_energy_of_free_electrons_eV": 4.47, "lowest_plasmon_eV": 10.66, "interband_onset_eV": null, "reflectance_percent": {"450 nm": 56, "550 nm": 57, "633 nm": 58, "650 nm": 58}, "permittivity_at_633_nm": {"ε1": 1.7, "ε2": 27}, "dip_in_reflectance": {"wavelength_nm": 420, "reflectance_percent": 54}, "interband_ε2": {"0.5 eV": 136, "0.75 eV": 85, "1 eV": 48, "1.25 eV": 29, "1.5 eV": 25, "2 eV": 27, "3 eV": 22, "5 eV": 14}, "colour_CIELAB": {"L*": 80, "a*": -1, "b*": 1, "C*": 2}, "sunlight_absorbed_by_an_opaque_piece_percent": 36, "daylight_through_a_10_nm_film_percent": 16, "width_of_hyperbolic_range_eV": null, "absorption_of_a_small_sphere_in_water_um2_per_um3": {"400 to 700 nm": 10, "700 to 1350 nm": 4.4}, "mean_interband_ε2_from_800_to_2500_nm": 58}, "structure": {"cell": {"a": 6.257}, "sites": [["Ti", "4a", 0, 0, 0], ["V", "4c", 0.25, 0.25, 0.25], ["Mo", "4b", 0.5, 0.5, 0.5], ["Mo", "4d", 0.75, 0.75, 0.75]], "relaxed_in": "r²SCAN", "starting_structure": "a calculated one from the Open Quantum Materials Database"}, "ground_state": {"method": "r²SCAN", "program": "dft", "energy_above_hull_meV_per_atom": 52, "magnetic_order": "antiferromagnetic"}, "notes_on_the_results": {"notes": ["The free electrons' plasma energy is 4.47 eV (4.7 at 55° from b, 4.4 at 45° from c and 4.4 at 35° from a). The mean ε₁ first rises through zero at 1.68 eV, but with an ε₂ of 27 that is too damped to count as a plasmon. The lowest zero that is sharp, or has little loss, is the plasmon at 10.66 eV.", "Up to 8 eV, the mean ε₂ of the transitions between bands has a local peak of 4.6 at 7.4 eV. It is already over 1 at 0.3 eV, the lowest energy that is looked at, so no onset is given. A clear window, in which it stays under 1 just above the plasmon, is looked for only where the plasmon lies under 5 eV.", "The absorption of a small sphere of it in water has no strong, clear peak between 0.5 and 5 eV, but rises to 29 μm² per μm³ by 5 eV. The sphere's plasmon needs ε₁ near −3.5 and a small ε₂.", "From 2.21 eV to 2.84 eV, ε₁ is negative for one polarisation and positive for another, and that is the widest of several such stretches. But to count as hyperbolic it has to be larger in size than ε₂ in both, and no such range is 0.05 eV wide. Within that stretch it comes nearest at 2.78 eV, where ε is −1.0 + 21i at 55° from b and 1.0 + 23i at 45° from c.", "The order of its spins splits polarisations that the structure makes alike, so its contrast between polarisations and any hyperbolic range may owe something to that order, and aren't given as values.", "The remaining notes are on the crystal's structure and ground state.", "In its magnetic order, a distortion strains the crystal by up to 0.4%, which is averaged out in the structure that is given."]}, "run_times": {"this_property": ["r²SCAN single point with independent-particle optics (8 atoms, 1,728 k-points, 133 bands, k·p interpolation between the k-points, spin-polarised): 1.7 min on 16 vCPUs (AMD EPYC)."]}}